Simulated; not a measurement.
{"material": "amorphous Si₅₆Mg₄₄ oxynitride with 48% N", "nominal_atomic_percent": {"Mg": 19.49, "N": 26.74, "O": 28.97, "Si": 24.8}, "how_its_cells_were_made": "The learned potential PET-MAD-S 1.6 cooled 6 melts of about 98 atoms (starting temperature 3700 to 4000 K) at 82 to 88 K/ps, with its pressure corrected to DFT's, to 45% of their starting temperature, and then to 300 K in a few ps. VASP, in r²SCAN+rVV10 without spin, then relaxed each glass's atoms and volume at 0 K. Springs kept the hot anions from pairing. So fast a quench leaves more disorder than a real glass has, and the composition may really crystallise or unmix.", "cell": "Number 2 of 6. One cell's values scatter about the glass's.", "atoms_in_the_cell": {"Mg": 19, "N": 26, "O": 28, "Si": 24}, "structure": {"method": "A learned potential's quench, last relaxed in r²SCAN+rVV10 by our DFT code.", "cubic_cell_side_angstrom": 10.414, "positions_angstrom": {"Mg": [[7.12, 7.36, 7.51], [8.98, 0.58, 0.78], [6.66, 3.72, 3.23], [3.23, 0.21, 3.35], [0.7, 0.95, 8.91], [3.59, 9.05, 8.71], [9.89, 7.99, 7.23], [3.49, 4.49, 5.18], [3.82, 2.53, 9.19], [1.25, 3.06, 3.14], [0.75, 4.93, 7.25], [6.42, 0.52, 3.66], [6.18, 4.43, 0.35], [9.07, 3.3, 0.44], [3.93, 0.07, 6.35], [4.22, 7.87, 0.47], [8.68, 3.38, 8.17], [9.13, 3.19, 4.79], [10.14, 0.28, 5.51]], "N": [[7.07, 0.33, 1.71], [8.48, 0.27, 6.55], [8.38, 4.92, 4.03], [10.24, 8.99, 4.4], [4.09, 0.64, 8.32], [10.24, 4.59, 9.23], [6.54, 5.58, 2.13], [5.22, 2.08, 2.75], [0.65, 0.28, 0.58], [9.79, 9.53, 8.64], [6.92, 0.23, 8.45], [9.15, 1.72, 9.27], [5.99, 8.78, 6.54], [1.64, 5.28, 0.9], [4.89, 4.45, 8.35], [8.59, 7.25, 5.8], [7.36, 3.06, 1.38], [9.23, 5.65, 1.13], [5.31, 3.71, 5.53], [3.0, 4.16, 3.23], [0.27, 7.92, 0.51], [5.43, 9.36, 10.19], [2.56, 1.71, 2.1], [1.83, 2.65, 9.91], [8.74, 7.08, 8.93], [3.94, 6.61, 1.99]], "O": [[6.95, 5.54, 6.67], [7.01, 2.98, 7.15], [7.45, 2.23, 4.51], [2.31, 5.01, 8.66], [2.81, 1.19, 5.11], [5.83, 0.9, 5.91], [2.29, 7.65, 4.68], [2.87, 8.82, 6.91], [4.08, 3.96, 1.0], [7.68, 4.64, 9.47], [8.22, 9.0, 0.42], [0.93, 1.17, 6.95], [1.96, 3.62, 6.17], [3.46, 6.13, 6.59], [5.57, 7.1, 4.26], [2.7, 8.98, 0.03], [6.02, 8.18, 1.93], [7.33, 9.2, 4.32], [4.08, 7.04, 9.03], [9.32, 4.46, 6.42], [4.78, 9.68, 4.21], [0.37, 2.15, 4.67], [0.72, 6.74, 2.9], [5.44, 1.74, 10.33], [1.01, 6.86, 6.87], [8.49, 7.39, 3.01], [0.08, 2.64, 1.63], [1.86, 9.13, 2.54]], "Si": [[6.84, 10.24, 6.8], [1.34, 1.78, 0.93], [0.38, 6.41, 1.34], [8.17, 5.86, 2.55], [1.38, 9.21, 0.88], [6.65, 9.3, 0.92], [5.82, 8.59, 4.86], [5.45, 0.38, 9.28], [1.63, 2.07, 5.82], [1.11, 8.14, 3.66], [3.8, 2.85, 2.32], [2.4, 7.43, 6.29], [8.64, 0.42, 8.31], [9.38, 8.39, 9.83], [6.37, 2.42, 5.71], [3.75, 5.69, 8.24], [6.31, 1.81, 1.37], [8.71, 8.22, 4.39], [5.92, 4.3, 7.04], [8.94, 5.62, 9.75], [8.35, 5.59, 5.62], [3.12, 5.18, 1.83], [5.49, 6.79, 2.62], [1.38, 4.31, 9.88]]}}, "density": {"method": "The volume that VASP's r²SCAN+rVV10 gave after the learned potential's quench.", "known_error": "It was 4% from the measured density (root mean square) in 45 oxide glasses and dense films.", "g_per_cm3": 2.86}, "thermal_conductivity": {"method": "Calculated by the harmonic theory of Allen and Feldman, in r²SCAN+rVV10 without spin, by our plane-wave PAW DFT code. That relaxed the cell's atoms again at its volume, to 0.003 eV/Å, and found its force constants by perturbation theory, at 500 eV and Γ. They were interpolated to 4×4×4 wavevectors, with the long-ranged forces of the Born charges. A mode's diffusivity sums its couplings to the others by the heat flux, and we gave that sum's delta function a Gaussian's standard deviation of 1.5 meV, which is four spacings of the lower half of the modes. The modes have Bose–Einstein statistics, and the structure is frozen at every temperature. Anharmonicity, the long free paths of sound waves, any electrons' heat and a film's interfaces are left out.", "known_error": "It usually reads low, and it failed its check on films. For about 55 bulk oxide glasses at room temperature, it gave a median 0.8 of the measured value, and 0.65 to 1.1 for eight in ten. About a quarter of those were measured as diffusivities, which we multiplied by our own heat capacities. For 19 oxide and nitride films the median was 0.8 too, but that range was 0.5 to 1.6, and it predicted the changes between one laboratory's films no better than assuming none. In–Zn and In–Ga–Zn oxides read 0.45 to 0.75, and no oxide of Hf or Zr could be checked. Other temperatures are nearly unchecked, and the cold values can be much lower still, as Si₃N₄'s was at 100 K.", "cautions": ["Some of these results are doubtful; see the notes after them."], "at_300_k_w_per_m_k": 1.2, "along_x_y_and_z_at_300_k_w_per_m_k": [1.25, 1.24, 1.12], "by_temperature_w_per_m_k": {"100 K": 0.522, "150 K": 0.788, "200 K": 0.975, "250 K": 1.11, "300 K": 1.2, "400 K": 1.33, "500 K": 1.41, "600 K": 1.45}, "notes_on_the_results": {"cautions": ["In this cell, halving or doubling the Gaussian changes the value at 100 K by 12%."]}}, "dielectric_response": {"method": "Perturbation theory in r²SCAN+rVV10 by our DFT code, on a shifted 2×2×2 mesh, with the ions' part from the harmonic modes at Γ. One soft mode can dominate that part in a cell.", "known_error": "These weren't themselves checked against measurements. In 356 oxide cells both constants were a median 2% above those of a method in VASP, whose static constant erred by about 25% against measured oxides. That one was 1.6 to 1.8 times too high for five of nine films with much La or Zr, and only 0.4 to 0.6 of the four highest measured constants, those of Nb₂O₅, SrTa₂O₆, LaLuO₃ and a bismuth borate.", "electronic_dielectric_constant": 3.23, "static_dielectric_constant": 7.94, "mean_born_charges_e": {"Mg": 2.04, "N": -2.23, "O": -1.92, "Si": 3.03}}, "run_times": ["r²SCAN+rVV10 relaxation, perturbation theory with a field and Allen–Feldman sums in our DFT code (97 atoms): 372 s on 16 vCPUs (AMD EPYC)."]}